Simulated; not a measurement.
{"formula": "Sc6MnGa2", "space_group": "P-62m", "property": "magnetic ordering temperature, exchange couplings and magnons", "method": {"name": "r²SCAN linear response, with a classical Monte Carlo", "program": "The DFT code and UppASD 6.0.2"}, "notes": ["The spins are turned slightly, with all the electrons free to relax, and the energy is mapped on E = −Σ J e·e over pairs of unit vectors, so a positive J favours parallel spins.", "The Curie–Weiss temperature is much rougher than an ordering temperature, and can have the wrong sign where couplings compete.", "A coupling's neighbours are the number of such pairs that an atom of its first site has, on average.", "An element's sites are numbered as they come in the structure.", "The remaining notes are on the crystal's structure and ground state.", "r²SCAN can give a metal moments that are too large, or that the real one lacks, and can choose the wrong order."], "caution": "Some of these results are doubtful; see the notes after them.", "structure": {"cell": {"a": 7.847, "c": 3.567}, "sites": [["Sc", "3f", 0.3972, 0, 0], ["Sc", "3g", 0.7383, 0, 0.5], ["Mn", "1a", 0, 0, 0], ["Ga", "2d", "1/3", "2/3", 0.5]], "relaxed_in": "r²SCAN", "starting_structure": "a calculated one from the Alexandria database"}, "values": {"curie_temperature_K": 719, "mean_field_temperature_K": 1090, "curie_weiss_temperature_K": 1090, "model_keeps_the_order": true, "magnon_bandwidth_meV": 284, "mean_spins_by_hirshfeld_partitioning_μB": {"Mn": 3.46}, "chief_couplings": [{"pair": "Mn–Mn", "distance_Å": 3.57, "neighbours": 2, "J_meV": 98.5}, {"pair": "Mn–Mn", "distance_Å": 7.85, "neighbours": 6, "J_meV": 6.7}, {"pair": "Mn–Mn", "distance_Å": 8.62, "neighbours": 12, "J_meV": 2.2}]}, "ground_state": {"method": "r²SCAN", "program": "dft", "energy_above_hull_meV_per_atom": 34, "magnetic_order": "ferrimagnetic"}, "notes_on_the_results": {"notes": ["In this calculation it is a metal. The moments on Sc1 (0.55 μB) and Sc2 (0.49 μB) count as induced, and not as spins. Induced moments are by Hirshfeld's partitioning. The spins of Mn are given the atoms' own moments, by Hirshfeld's partitioning, since the DFT code's figure for the moment that turns with each is much smaller, or of the other sign. The magnons depend on that choice, and are rough.", "All of one atom's couplings add up to: Mn +283 meV. The model fades them out between 12 and 24 Å, and each sum is of the faded ones, though the chief couplings are given whole.", "In the model this order is stable against every small turn, so no spiral, canting or other order lies lower.", "The magnons are from linear spin-wave theory without anisotropy, and the stiffness D of ħω = Dq² is 10500 meV Å², the geometric mean of three principal values that run from 9800 to 12000. That is an exchange stiffness A of 7.1 pJ/m. The stiffness is for the crystal's own net moment, which is 0.09 times the sum of the model's spins. With the two so far apart, neither stiffness is given as a value. The higher magnons would be broadened by the electrons' spin flips.", "The response is on a k-mesh of 686 points, with a smearing of 0.1 eV.", "A metal's distant couplings converge slowly. In our test on 142 metals of up to 16 atoms, by the force theorem, a k-mesh 1.5 times as fine, with the couplings faded out by 36 Å, changed the mean-field temperature by a median 1%. It changed those stiffnesses and magnon speeds that we would give as values by a median 3%, and one in ten by over 14%, and it reversed the order's stability against small turns in 9 of the metals."]}, "run_times": {"this_property": ["r²SCAN single point (9 atoms, 128 k-points, spin-polarised, light settings): 21 s on 4 vCPUs (AMD EPYC).", "r²SCAN single point with exchange couplings (9 atoms, 686 k-points, spin-polarised): 5.0 min on 16 vCPUs (Intel Xeon).", "UppASD, classical Heisenberg Monte Carlo temperature scan with the model's ground state and spin waves (1 spin and 162 couplings per cell, supercells of some thousands of spins): 2.4 min on 2 vCPUs (AMD EPYC).", "Together these used 87 vCPU-minutes."]}}